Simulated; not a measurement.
{"material": "amorphous SiO₂/largely crystalline HfO₂ with an oxide layer of 75% Y and 25% P", "family": "dipole layers between amorphous silica and largely crystalline hafnia", "design": {"dopant": "P", "codopant": "Y", "share": 75}, "added_cations_1e14_per_cm2": {"P": 1.81, "Y": 5.44}, "method": "Learned potentials made this structure. NEP89 quenched the two films, and PET-MAD relaxed them, and then, with every mass set to 25 u, melted the middle of the stack at 5000 K, held it at 3200 K for 4.5 ps, cooled it to 1400 K in 9 ps and then to 100 K, and relaxed it. r²SCAN at 500 eV (PAW, Γ point, dipole correction) then relaxed it for up to 12 steps, towards 0.12 eV/Å. Atoms tagged 0 stayed where the potentials put them, and those tagged 2 moved as one body. The undoped stacks' and crystalline oxides' values were calculated beforehand in the DFT code, with the same PAW files. A threshold shift is the vacuum step of a blank, which is the same stack with a layer of HfO₂, less this stack's. In trials with P alone, no chain of bonds joined the silica to the hafnia in 3 of 16 cells. The shift of such a cell is that of two separate faces with the oxide between them, and not of a bonded gate stack.", "check_against_measurements": "This method missed its check: for six elements, differences between mean shifts were 0.32 V off, where 0.25 was allowed and predicting no change gives 0.44. That supports a large change's direction, and not its size. The other quantities are unchecked. No measured shift was compared for P. Measured with Y alone, in other stacks: −0.14 V for 0.1 nm of its oxide, and −0.22 V for 0.7 nm (Zheng et al., IEEE Transactions on Electron Devices, 2022).", "limits": "There is no silicon channel, gate metal or fixed charge, and the layer was put at the interface by hand. The potentials have no explicit long-range electrostatics. PET-MAD's energies favour large dipoles more than r²SCAN's do, so it probably exaggerates differences between layers. The slab's free faces can set its gap. The melt's height is fixed by an assumed volume for each oxide, which the added thickness mostly repeats.", "note": "This is one small glass. Its step scatters from glass to glass by 0.6 to 1.2 V, depending on the layer, so only the mean of many is a prediction. A state's shares are as the DFT code divides it among the atoms, and another division would give other shares.", "zero_of_the_shifts": "The blank only adds HfO₂ to HfO₂, which should shift nothing, yet its vacuum step lies 0.26 ± 0.05 V from that of the stack with no layer, for an unknown cause. So the zero of these shifts is unsure by about that much, and those from the blank were mostly more negative than the measured ones.", "threshold_shift_of_all_cells_V": {"mean": -0.339, "standard_error": 0.076, "cells": 128, "mean_from_the_stack_with_no_layer": -0.074}, "r2SCAN": {"vacuum_step_hafnia_less_silica_eV": -1.066, "slab_gap_eV": 3.993, "highest_filled_state_shares": {"O": 0.95, "Si": 0.0, "Hf": 0.03, "Y": 0.01, "P": 0.0}, "lowest_empty_state_shares": {"O": 0.42, "Si": 0.04, "Hf": 0.03, "Y": 0.51, "P": 0.0}, "threshold_shift_V": -0.578, "largest_force_left_eV_per_angstrom": 1.389, "dopants": {"P": {"effective_coordination_number": 3.95, "oxygen_bond_angstrom": 1.55, "share_of_its_oxygens_on_Si": 0.0, "share_of_its_oxygens_on_Hf": 0.5}, "Y": {"effective_coordination_number": 4.58, "oxygen_bond_angstrom": 2.238, "share_of_its_oxygens_on_Si": 0.36, "share_of_its_oxygens_on_Hf": 0.54}}, "Si_O_Si_bridges": 44, "oxygens_on_one_Si": 8, "O_O_bonds": 0}, "structure_from_the_learned_potentials": {"cell_angstrom": [10.5, 10.5, 29.0], "elements": "O Si Si O O Si Si O O Si O O Si O O O O O Si O O O O O O O O O Si O O Si O O O Si Si O O O Si O O O Si O O Si O O Si Si Si O Si O O O O Si O O Si Si Si O Si Si O O O O O O Hf O Hf Hf O O O O Hf Hf O Hf O O O O O O Hf Hf O O Hf Hf O O Hf O O Hf Hf O O O O Hf Hf O O Hf O O Hf O O O O O Hf O O Hf O Hf O Hf O O O O Hf O O O Hf O O O O Hf O O O O Y P O O Y Y Y Y O P O Y O O O O O O", "tags": "0111010000010110100011110101010100000000111101111010001110010101110110011122112221212211122212112211221222211112112111221212121112222212112211211111111111111111111111", "positions_angstrom": [[0.079, 10.281, 7.446], [5.636, 3.22, 11.652], [4.289, 5.799, 12.567], [1.089, 3.672, 9.606], [1.404, 2.57, 7.242], [7.129, 3.722, 8.828], [5.028, 10.358, 6.81], [2.867, 2.865, 5.132], [10.083, 4.404, 7.465], [9.795, 4.608, 5.854], [2.537, 8.238, 8.214], [8.432, 3.033, 9.503], [1.362, 2.436, 5.62], [8.452, 9.071, 11.994], [3.62, 0.477, 10.169], [9.0, 10.304, 5.286], [4.457, 4.337, 12.011], [5.268, 10.115, 8.389], [1.043, 3.939, 8.041], [8.203, 4.44, 5.503], [8.178, 9.632, 9.377], [5.293, 6.742, 11.656], [10.093, 2.754, 11.575], [0.015, 8.894, 9.597], [4.459, 1.349, 6.506], [8.915, 7.585, 14.061], [0.972, 0.906, 5.23], [6.324, 7.545, 9.335], [0.024, 10.211, 5.808], [1.178, 4.831, 11.924], [4.045, 9.175, 6.277], [3.361, 1.19, 11.635], [6.815, 3.069, 7.286], [0.403, 8.743, 5.287], [2.076, 5.134, 7.647], [9.358, 0.05, 8.498], [3.682, 5.298, 7.869], [0.218, 3.483, 5.093], [10.279, 6.094, 5.404], [7.656, 1.917, 5.167], [5.024, 7.005, 10.015], [0.36, 7.479, 12.345], [6.788, 3.206, 12.775], [2.191, 2.31, 11.581], [0.621, 7.326, 6.027], [4.151, 5.742, 9.41], [4.803, 1.854, 11.919], [4.776, 9.895, 9.875], [6.029, 9.887, 10.994], [2.228, 7.192, 5.816], [9.193, 7.644, 12.462], [4.264, 2.882, 5.978], [7.805, 0.562, 6.032], [8.265, 0.832, 7.577], [9.117, 2.016, 10.514], [6.008, 3.412, 10.048], [7.466, 5.256, 8.628], [6.435, 10.212, 6.027], [4.238, 3.925, 7.235], [1.338, 6.431, 11.606], [4.31, 6.599, 7.115], [1.352, 6.699, 10.002], [3.308, 7.849, 6.825], [1.044, 3.378, 11.194], [1.077, 7.941, 8.928], [10.014, 1.06, 9.577], [7.058, 3.302, 5.715], [7.705, 10.0, 10.917], [2.863, 6.676, 12.264], [5.545, 3.432, 5.098], [0.199, 7.421, 7.611], [8.035, 1.053, 11.275], [1.605, 5.852, 18.948], [5.795, 9.16, 16.804], [4.135, 3.829, 22.381], [0.254, 3.832, 23.855], [5.057, 9.067, 19.732], [9.536, 6.802, 15.811], [5.551, 5.584, 21.898], [3.021, 5.579, 22.093], [2.695, 0.328, 23.904], [4.16, 0.355, 20.276], [6.799, 2.078, 23.481], [2.136, 7.545, 17.874], [8.272, 5.579, 22.093], [6.8, 9.077, 23.482], [2.621, 0.949, 16.674], [9.406, 7.47, 20.196], [5.588, 8.891, 14.429], [7.944, 7.327, 23.905], [5.504, 3.832, 23.853], [5.548, 2.082, 21.896], [4.123, 2.353, 16.123], [1.55, 9.076, 23.483], [4.491, 1.903, 18.262], [5.577, 5.596, 17.873], [1.55, 5.578, 23.484], [4.137, 7.329, 22.382], [3.266, 4.01, 17.147], [3.226, 6.771, 16.546], [1.55, 2.078, 23.481], [0.254, 0.332, 23.854], [9.531, 5.559, 17.553], [9.387, 3.829, 22.381], [9.386, 7.33, 22.381], [0.253, 7.333, 23.857], [0.299, 2.082, 21.898], [7.099, 2.923, 18.721], [7.498, 6.127, 16.044], [9.777, 5.629, 19.472], [5.913, 5.916, 19.799], [3.022, 9.078, 22.093], [9.874, 2.051, 17.733], [7.348, 4.484, 17.348], [7.945, 0.327, 23.904], [4.514, 4.045, 20.149], [8.324, 9.164, 19.579], [3.342, 3.216, 14.618], [2.695, 7.326, 23.906], [3.021, 2.08, 22.092], [6.689, 7.849, 19.54], [8.272, 9.079, 22.093], [2.873, 4.201, 18.987], [2.696, 3.828, 23.907], [4.301, 7.23, 20.23], [9.386, 0.33, 22.38], [7.746, 5.331, 19.348], [5.85, 1.877, 19.697], [5.234, 0.757, 15.302], [4.135, 0.329, 22.38], [5.503, 0.333, 23.854], [0.301, 5.583, 21.899], [8.272, 2.08, 22.091], [5.503, 7.332, 23.857], [2.824, 0.654, 18.569], [0.3, 9.082, 21.897], [0.585, 8.114, 16.786], [3.344, 9.094, 18.483], [6.8, 5.578, 23.483], [5.55, 9.082, 21.898], [6.623, 10.478, 19.575], [9.793, 3.738, 20.19], [7.946, 3.828, 23.906], [10.476, 1.874, 19.71], [8.678, 3.442, 15.994], [6.059, 3.314, 16.099], [0.75, 3.475, 16.2], [4.118, 8.425, 10.284], [5.485, 6.961, 15.983], [6.066, 9.948, 15.506], [1.927, 2.508, 19.381], [0.393, 5.852, 14.966], [2.28, 4.91, 15.321], [10.41, 10.3, 16.863], [8.389, 7.037, 9.32], [7.25, 2.209, 14.623], [4.469, 6.158, 14.12], [10.004, 2.67, 16.28], [7.483, 10.449, 15.264], [4.272, 8.713, 12.68], [8.822, 9.262, 17.761], [9.905, 1.437, 15.364], [3.16, 10.452, 12.65], [8.652, 6.596, 11.367], [0.904, 0.159, 18.803], [9.252, 0.388, 20.285]]}, "structure_after_r2SCAN": {"cell_angstrom": [10.5, 10.5, 29.0], "elements": "O Si Si O O Si Si O O Si O O Si O O O O O Si O O O O O O O O O Si O O Si O O O Si Si O O O Si O O O Si O O Si O O Si Si Si O Si O O O O Si O O Si Si Si O Si Si O O O O O O Hf O Hf Hf O O O O Hf Hf O Hf O O O O O O Hf Hf O O Hf Hf O O Hf O O Hf Hf O O O O Hf Hf O O Hf O O Hf O O O O O Hf O O Hf O Hf O Hf O O O O Hf O O O Hf O O O O Hf O O O O Y P O O Y Y Y Y O P O Y O O O O O O", "tags": "0111010000010110100011110101010100000000111101111010001110010101110110011122112221212211122212112211221222211112112111221212121112222212112211211111111111111111111111", "positions_angstrom": [[0.079, 10.281, 7.446], [5.444, 3.2, 11.386], [4.085, 5.621, 12.32], [0.961, 3.748, 9.6], [1.404, 2.57, 7.242], [7.043, 3.674, 8.81], [5.028, 10.358, 6.81], [2.867, 2.865, 5.132], [10.083, 4.404, 7.465], [9.795, 4.608, 5.854], [2.537, 8.238, 8.214], [8.309, 3.035, 9.589], [1.362, 2.436, 5.62], [8.458, 9.08, 11.982], [3.66, 0.522, 10.143], [9.0, 10.304, 5.286], [4.175, 4.241, 11.547], [5.268, 10.115, 8.389], [1.043, 3.939, 8.041], [8.203, 4.44, 5.503], [8.194, 9.632, 9.367], [5.182, 6.649, 11.652], [10.04, 2.77, 11.6], [0.08, 8.994, 9.595], [4.459, 1.349, 6.506], [8.884, 7.722, 14.08], [0.972, 0.906, 5.23], [6.339, 7.541, 9.405], [0.024, 10.211, 5.808], [1.167, 4.797, 11.936], [4.045, 9.175, 6.277], [3.278, 1.182, 11.616], [6.815, 3.069, 7.286], [0.403, 8.743, 5.287], [2.076, 5.134, 7.647], [9.358, 0.05, 8.498], [3.682, 5.298, 7.869], [0.218, 3.483, 5.093], [10.279, 6.094, 5.404], [7.656, 1.917, 5.167], [5.003, 7.022, 10.03], [0.332, 7.483, 12.361], [6.676, 3.37, 12.369], [2.121, 2.266, 11.343], [0.621, 7.326, 6.027], [4.122, 5.788, 9.39], [4.766, 1.803, 11.984], [4.793, 9.924, 9.881], [6.05, 9.915, 10.975], [2.228, 7.192, 5.816], [9.166, 7.662, 12.477], [4.264, 2.882, 5.978], [7.805, 0.562, 6.032], [8.265, 0.832, 7.577], [9.052, 2.028, 10.558], [5.781, 3.221, 9.783], [7.369, 5.222, 8.695], [6.435, 10.212, 6.027], [4.238, 3.925, 7.235], [1.22, 6.408, 11.548], [4.31, 6.599, 7.115], [1.176, 6.666, 9.954], [3.308, 7.849, 6.825], [0.98, 3.358, 11.153], [1.058, 7.97, 8.912], [9.941, 1.097, 9.591], [7.058, 3.302, 5.715], [7.705, 9.977, 10.891], [2.767, 6.682, 12.069], [5.545, 3.432, 5.098], [0.199, 7.421, 7.611], [8.01, 1.026, 11.357], [0.976, 4.942, 18.339], [5.027, 8.708, 16.528], [3.482, 3.075, 21.574], [-0.4, 3.078, 23.049], [4.433, 8.392, 18.839], [9.012, 6.108, 15.475], [4.897, 4.83, 21.092], [2.367, 4.825, 21.286], [2.042, -0.426, 23.097], [3.5, -0.372, 19.445], [6.145, 1.324, 22.675], [1.55, 6.751, 17.426], [7.619, 4.826, 21.287], [6.146, 8.324, 22.675], [2.292, 0.219, 15.752], [8.784, 6.692, 19.457], [5.517, 8.185, 14.183], [7.291, 6.574, 23.098], [4.85, 3.078, 23.047], [4.894, 1.328, 21.089], [3.62, 1.728, 15.359], [0.896, 8.323, 22.676], [3.795, 1.295, 17.532], [4.994, 4.719, 17.172], [0.896, 4.824, 22.677], [3.483, 6.576, 21.576], [2.657, 3.309, 16.365], [2.641, 6.072, 16.058], [0.896, 1.324, 22.675], [-0.4, -0.422, 23.048], [9.007, 4.626, 16.928], [8.733, 3.075, 21.575], [8.732, 6.577, 21.575], [-0.4, 6.58, 23.051], [-0.355, 1.329, 21.091], [6.445, 2.19, 17.994], [6.983, 5.539, 15.519], [9.238, 4.821, 18.84], [5.306, 5.165, 19.06], [2.368, 8.324, 21.287], [9.1, 1.41, 16.867], [6.836, 3.735, 16.666], [7.292, -0.426, 23.097], [3.891, 3.267, 19.413], [7.681, 8.338, 18.843], [2.826, 2.634, 13.878], [2.041, 6.572, 23.099], [2.368, 1.327, 21.286], [6.038, 7.081, 18.79], [7.618, 8.326, 21.287], [2.288, 3.35, 18.216], [2.042, 3.074, 23.1], [3.626, 6.508, 19.356], [8.732, -0.424, 21.574], [7.152, 4.612, 18.627], [5.18, 1.133, 18.942], [4.824, 0.042, 14.604], [3.481, -0.424, 21.574], [4.85, -0.421, 23.047], [-0.353, 4.83, 21.092], [7.618, 1.326, 21.285], [4.849, 6.578, 23.05], [2.127, -0.075, 17.625], [-0.354, 8.328, 21.091], [-0.005, 7.286, 16.407], [2.642, 8.421, 17.747], [6.147, 4.824, 22.676], [4.897, 8.328, 21.092], [6.028, 9.76, 18.871], [9.11, 2.922, 19.422], [7.292, 3.074, 23.099], [9.795, 1.083, 18.78], [8.151, 2.886, 15.128], [5.566, 2.604, 15.345], [0.203, 2.659, 15.348], [4.122, 8.454, 10.294], [4.962, 6.329, 15.658], [5.647, 9.373, 15.253], [1.24, 1.717, 18.557], [-0.246, 5.228, 14.4], [1.698, 4.303, 14.653], [9.286, 9.364, 15.827], [8.372, 6.957, 9.333], [6.786, 1.727, 13.809], [4.08, 5.52, 13.893], [9.392, 1.977, 15.437], [7.079, 9.922, 15.362], [3.969, 8.653, 12.648], [8.091, 8.073, 17.0], [9.194, 0.789, 14.481], [2.941, 10.406, 12.525], [8.652, 6.593, 11.396], [0.164, -0.488, 17.643], [8.675, -0.429, 19.45]]}, "run_times": ["melt and quench of 2 cells with the learned potential PET-MAD, 64 runs (166 atoms): 2,109 to 5,119 s each on 4 vCPUs (AMD EPYC, Intel Xeon).", "r²SCAN relaxation, 128 runs (166 atoms): 110 to 1,414 s each on 16 vCPUs (AMD EPYC, Intel Xeon).", "HSE06 single point, 4 runs (166 atoms): 738 to 1,141 s each on 16 vCPUs (Intel Xeon)."]}